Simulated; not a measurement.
{"formula": "Mg2Au3Zn2", "space_group": "Cmmm", "property": "optical response and colour of a metal", "method": {"name": "r²SCAN", "program": "dft", "known_error": "In our tests on 21 metals, its reflectance near 633 nm missed the measured one by 4 percentage points in the median, but by 19 to 28 in copper, TiN and AuAl₂, and in an earlier test by 38 in VN."}, "notes": ["The spectrum is that of independent particles, without local fields or spin–orbit coupling. The free electrons' damping isn't calculated, but taken as 0.1 eV. The transitions between bands are smeared by 0.1 eV, and their lifetimes, which would smooth peaks and dips, are left out.", "A reflectance is a flat surface's at normal incidence, and the colour is that of its mirror reflection in daylight. They and ε are means over polarisations. The film is free-standing and has that mean ε, and the sunlight is AM1.5G. The sphere is far smaller than the wavelength, and a value for a range is a mean over photon energy. The dip is the lowest clear local minimum from 390 to 750 nm, and its place is only rough.", "r²SCAN puts the filled d bands of Au too high, so any transitions from them begin too low, in a true metal by some tenths of an eV.", "The lowest plasmon is taken as the first energy at which ε₁ rises through zero with an ε₂ under 2, or under 5 if that zero is sharp. The strongest peak of energy loss can lie far higher. Over 8 eV ε₁ often grazes zero, so the plasmon can be many eV wide, and another zero could have counted. Its energy hasn't been tested against measurement."], "structure": {"cell": {"a": 3.043, "b": 23.452, "c": 3.366}, "sites": [["Mg", "4i", 0, 0.0719, 0], ["Au", "2c", 0.5, 0, 0.5], ["Au", "4j", 0, 0.3561, 0.5], ["Zn", "4i", 0, 0.2063, 0]], "relaxed_in": "r²SCAN", "starting_structure": "a calculated one from the Alexandria database"}, "values": {"unscreened_plasma_energy_of_free_electrons_eV": 7.73, "least_unscreened_plasma_energy_over_polarisations_eV": 7.27, "polarisation_of_plasmon_and_onset": "along a", "lowest_plasmon_eV": 9.58, "interband_onset_eV": null, "reflectance_percent": {"450 nm": 81, "550 nm": 80, "633 nm": 79, "650 nm": 78}, "permittivity_at_633_nm": {"ε1": -23, "ε2": 19}, "dip_in_reflectance": {"wavelength_nm": 690, "reflectance_percent": 77}, "interband_ε2": {"0.5 eV": 58, "0.75 eV": 45, "1 eV": 42, "1.25 eV": 28, "1.5 eV": 24, "2 eV": 17, "3 eV": 4.6, "5 eV": 3.0}, "plasmonic_quality_−ε1/ε2_at_633_nm": 1.2, "colour_CIELAB": {"L*": 92, "a*": -1, "b*": 0, "C*": 1}, "sunlight_absorbed_by_an_opaque_piece_percent": 18, "daylight_through_a_10_nm_film_percent": 22, "width_of_hyperbolic_range_eV": 0.0, "absorption_of_a_small_sphere_in_water_um2_per_um3": {"400 to 700 nm": 11, "700 to 1350 nm": 2.4}, "mean_interband_ε2_from_800_to_2500_nm": 38}, "ground_state": {"method": "r²SCAN", "program": "dft", "energy_above_hull_meV_per_atom": 55, "magnetic_order": "none"}, "notes_on_the_results": {"notes": ["The free electrons' plasma energy is 7.73 eV (8.4 along a, 7.3 along b and 7.5 along c). The plasmon is given for light polarised along a, where the crystal conducts best. With the transitions between bands, the lowest plasmon lies at 9.58 eV, where that polarisation's ε₁ rises through zero and ε₂, with the free electrons' part, is 1.9.", "For light polarised along a, the ε₂ of the transitions between bands is already over 1 at 0.3 eV, the lowest energy that is looked at, so no onset is given. A clear window, in which it stays under 1 just above the plasmon, is looked for only where the plasmon lies under 5 eV.", "At 633 nm, by axis, ε is −25 + 13i along a, −26 + 20i along b and −17 + 25i along c. Depending on the polarisation, it reflects 84% along a, 80% along b and 72% along c, a contrast of 13 points by the unrounded values.", "The absorption of a small sphere of it in water has no strong, clear peak between 0.5 and 5 eV, but rises to 137 μm² per μm³ by 5 eV. The sphere's plasmon needs ε₁ near −3.5 and a small ε₂.", "From 7.76 eV to 8 eV, the highest that is looked at, ε₁ is negative for one polarisation and positive for another. But to count as hyperbolic it has to be larger in size than ε₂ in both, and no such range is 0.05 eV wide. Within that stretch it comes nearest at 7.88 eV, where ε is −0.07 + 2.4i along a, 0.09 + 2.1i along b and −0.09 + 2.1i along c."]}, "run_times": {"this_property": ["r²SCAN single point with independent-particle optics (7 atoms, 630 k-points, 315-point k-mesh for the optics, 90 bands, k·p interpolation between the k-points): 73 s on 4 vCPUs (AMD EPYC)."]}}